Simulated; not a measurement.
{"formula": "Ba2SrB6O12", "space_group": "R-3c", "property": "Seebeck coefficient against doping and temperature", "of": {"carriers": "electrons"}, "method": {"name": "Boltzmann equation at a constant relaxation time, on r²SCAN's bands with spin–orbit coupling", "program": "The DFT code and BoltzTraP2 26.3.1", "known_error": "In our only tests with gaps over 1 eV in r²SCAN, on three oxides and TiCoSb, whose gaps reach 2.2 eV, it fell short of all 14 measured coefficients, typically by a third. Our checks add no k-points between the lines that a note describes, so a value can occasionally be off by several times what they show, above all where many bands cross near an edge, as in a supercell."}, "notes": ["Each mass is that of one parabolic band with as many electrons and the same conductivity or Seebeck coefficient.", "The values without an axis are for grains of all orientations side by side.", "While one sign of carrier conducts, the coefficient depends on how the relaxation time changes with energy, and not on its length. The second set of values has scattering in proportion to the density of states, which in doped crystals missed measurements by more, nearly always falling short, and sometimes had the wrong sign.", "The highest power factor is sought among the dopings of 10¹⁷ to 10²¹ per cm³ that give the coefficient the carriers' own sign, and leave the Fermi level within 0.5 eV of the gap.", "Doping only moves the Fermi level in the static crystal's bands, which is crude at 10²¹ per cm³. Phonon drag and polarons are left out, and whether the crystal can be so doped or so heated isn't calculated.", "The remaining notes are on the crystal's structure and ground state.", "The gap in r²SCAN is typically 20 to 30% too narrow, by our tests."], "caution": "Some of these results are doubtful; see the notes after them.", "values": {"net_doping_per_cm3": [1e+18, 1e+19, 1e+20, 1e+21], "seebeck_coefficient_microvolt_per_K": {"300 K": [-422, -230, -79, null], "600 K": [-514, -318, -140, null], "900 K": [-568, -371, -184, null]}, "seebeck_coefficient_with_scattering_by_density_of_states_microvolt_per_K": {"300 K": [-376, -187, -53, null], "600 K": [-465, -270, -99, null], "900 K": [-516, -319, -136, null]}, "seebeck_coefficient_by_axis_microvolt_per_K": {"a": {"300 K": [-423, -231, -78, null], "600 K": [-513, -317, -138, null], "900 K": [-566, -369, -182, null]}, "c": {"300 K": [-422, -230, -81, null], "600 K": [-515, -319, -141, null], "900 K": [-570, -373, -187, null]}}, "conductivity_over_relaxation_time_1e18_per_ohm_m_s": {"300 K": [0.049, 0.49, 4.7, null], "600 K": [0.047, 0.47, 4.6, null], "900 K": [0.045, 0.45, 4.4, null]}, "conductivity_over_relaxation_time_by_axis_1e18_per_ohm_m_s": {"a": {"300 K": [0.04, 0.4, 3.8, null], "600 K": [0.039, 0.38, 3.7, null], "900 K": [0.037, 0.37, 3.5, null]}, "c": {"300 K": [0.067, 0.66, 6.4, null], "600 K": [0.064, 0.64, 6.3, null], "900 K": [0.062, 0.62, 6.1, null]}}, "fermi_level_above_the_conduction_band_bottom_eV": {"300 K": [-0.06, 0.0, 0.13, null], "600 K": [-0.18, -0.05, 0.11, null], "900 K": [-0.32, -0.14, 0.08, null]}, "conductivity_mass_in_electron_masses": {"300 K": [0.57, 0.58, 0.6, null], "600 K": [0.6, 0.6, 0.62, null], "900 K": [0.62, 0.62, 0.64, null]}, "seebeck_mass_in_electron_masses": {"300 K": [0.58, 0.58, 0.6, null], "600 K": [0.59, 0.59, 0.59, null], "900 K": [0.59, 0.59, 0.6, null]}, "highest_power_factor_over_relaxation_time_1e10_W_per_m_K2_s": {"300 K": 3.2, "600 K": 8.9, "900 K": 16}, "doping_at_that_power_factor_per_cm3": {"300 K": 4e+19, "600 K": 1e+20, "900 K": 2e+20}, "seebeck_coefficient_at_that_power_factor_microvolt_per_K": {"300 K": -130, "600 K": -137, "900 K": -139}, "gap_of_these_bands_eV": 5.36}, "structure": {"cell": {"a": 7.206, "c": 37.129}, "sites": [["Ba", "12c", 0, 0, 0.148], ["Sr", "6a", 0, 0, 0.25], ["B", "36f", 0.0398, 0.2146, 0.4599], ["O", "36f", 0.0063, 0.2612, 0.7954], ["O", "36f", 0.0381, 0.2077, 0.5412]], "relaxed_in": "r²SCAN", "starting_structure": "a guess, made by putting other elements into another crystal's structure, and relaxing or resizing it with learned potentials"}, "ground_state": {"method": "r²SCAN", "program": "dft", "energy_above_hull_meV_per_atom": 2, "magnetic_order": "none"}, "notes_on_the_results": {"notes": ["The bands have a gap of 5.36 eV, against a gap of 5.37 eV without spin–orbit coupling.", "The sums count the calculated bands' states within 1.2 eV of the band edges, with BoltzTraP2's limit on the Fermi function's argument (fd._FD_XMAX) set to 60. For the second set, our script finds the mean squared velocity at each energy in bins of 0.005 meV, on up to eight randomly shifted k-meshes.", "BoltzTraP2 interpolated the bands from 162 k-points that symmetry leaves distinct, and misses further points near the edges by about 2 meV. The crystal's lattice planes lie up to 12.4 Å apart, so each k-point near a band edge was put on a line of 12 across the zone, at right angles to those planes. As a check, the sums were repeated with lines of half as many, and with a Fourier series that is smoother from one line to the next, each time with other random shifts. That changes the given tables of Seebeck coefficients and conductivities by 3% or less, with a coefficient's size taken as at least 86 μV/K and at most 500.", "A null Seebeck coefficient at one doping is where the Fermi level would lie over 0.5 eV beyond the gap, which wasn't calculated."]}, "run_times": {"this_property": ["r²SCAN+SOC single point with band energies, 3 runs (42 atoms, 25 k-points): from 18 s (bands at 23 k-points) to 2.0 min (bands at 76 k-points) on 16 vCPUs, summing to 2.8 min.", "r²SCAN+SOC single point with band energies (42 atoms, 25 k-points, bands at 97 k-points): 4.3 min on 16 vCPUs (Intel Xeon).", "BoltzTraP2, band interpolation and Boltzmann transport, 3 runs (42 atoms, 23 bands): from 26 s (162 irreducible k-points) to 30 s (114 irreducible k-points) on 4 vCPUs (AMD EPYC), summing to 84 s.", "Together these used 2.0 vCPU-hours."]}}